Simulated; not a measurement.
{"step": "Al(CH3CH(CH2)CH3)2* + Ti(N(CH3)2)2Cl2* → Al(CH3CH(CH2)CH3)2Cl* + Ti(N(CH3)2)2Cl*", "abbreviations": {"CH3CH(CH2)CH3": "isobutyl, C4H9"}, "face": "Al₃Ti(110)", "about": "Part of a network of reactions for the thermal atomic layer deposition of Al3Ti on itself. The slab was cut from the crystal at rev-vdW-DF2's lattice (a = 3.833, c = 8.610 Å), and is 8.1 Å thick, with its lowest 57% of atoms held and Al outermost. In rev-vdW-DF2 it had the lowest surface energy of 23 endings of 9 low-index faces that aren't polar, each in its smallest cell, at chemical potentials midway between those of the film's equilibria with its two neighbouring solids. In rev-vdW-DF2's tests of this slab with Cl, CO and an adatom, a finer k-mesh than the energies' moved an energy of adsorption by up to 0.03 eV (1.9%), a wider cell (where the site was the same) by 0.007 eV (0.5%), and more held layers by 0.07 eV (4.5%), where the percentages are of those energies' mean size.", "method": "Plane-wave PAW DFT in our DFT code. rev-vdW-DF2 made the structures and vibrations, from starts that learned potentials proposed, and r²SCAN+rVV10, optB88-vdW and RPBE are single points on those structures. optB88-vdW is close kin to rev-vdW-DF2, so their agreement shows little, and RPBE has no dispersion, so it binds large fragments too weakly. A star marks what is adsorbed. Each fragment is alone in its cell on a clean face, where a film that grows is crowded and rough. Energies are electronic, with no zero-point energy unless they say so. The slab is Al88Ti24, with its lowest 64 atoms held, in a cell of 1.87 nm² by 27.5 Å, with a dipole correction. Its k-mesh is 2×2 shifted for structures and 2×2 shifted for energies, which are extrapolated from a Gaussian smearing of 0.2 eV. Each energy had a search for lower electronic states. rev-vdW-DF2's also tested for a magnet, and the other methods have spin only where it found one. Wavenumbers are with the slab held still, so by the reduced mass the stretch of a bond to one of its atoms is too low, by up to about half where that atom is much the lighter. Reactants and products are each at their lowest found, and apart, from runs that aren't among those timed here. For a metal complex that any cycle doses, a whole silane, H2, O2, O3 and N2O, that is only among the forms in which it lands from the gas. Atoms count as bonded within 1.22 times the sum of their covalent radii plus 0.1 Å, and hollows of different stacking aren't told apart.", "search": "The learned potential PET-MAD began 18 scans and 40 guesses with the bonds half made, and refined the lowest, which it also tried at 24 other places. Another learned potential climbed from 32 copies of the lowest tops. DFT tried 3 of the lowest paths, and a lower one may exist. Moves between sites and conformers are taken to be faster than the step. One calculator jumped between all these structures, which is the likely cause of any warning on its trajectory's energy.", "known_errors": ["Against 15 barriers of small molecules on Ru, Rh, Ir and NiAl, derived from measurements (three are those of functionals that match molecular beams, one of them RPBE), the mean absolute error was 0.41 eV (46% of the mean size) in rev-vdW-DF2, 0.50 (55%) in r²SCAN+rVV10, 0.35 (39%) in optB88-vdW and 0.16 (18%) in RPBE. On average rev-vdW-DF2 put the 7 from the gas 0.56 eV (77%) too low, the 5 splittings on the surface 0.29 eV (31%) too low and the 3 recombinations 0.28 eV (22%) too high. In rev-vdW-DF2, 29 differences between them of over 0.2 eV (0.87 on average) were 58% off, and 86% had the right sign. So rev-vdW-DF2 missed our pass mark (0.2 eV and 25%, with differences under 50% off and 85% right in sign). RPBE met it. Trends between faces are barely tested. No measured case had a halogen, a precursor or a large ligand, or was on Mo or a silicide.", "In all 26 whole reactions that were checked against tabulated enthalpies (of metal halides, carbonyls and RuO₄), all four methods put the way from the gaseous precursor to the film too far uphill, by a mean 1.6 to 1.9 eV a molecule (47% to 57% of the mean size). Their spread doesn't show this error, and how it's shared among the steps is unknown.", "A random 162 steps were searched again on PET-MAD alone, about three times as hard and from another seed. In rev-vdW-DF2 its top was over 0.1 eV lower (about 14% of a typical barrier) in 24, and that much higher in 11. Only 10 of the lower ones were converged saddles that lead to the products, and those were at most 0.5 eV lower.", "As a test of the program alone, VASP made r²SCAN+rVV10 single points on the same structures for 1099 steps of smaller fragments without spin. Its barriers differed from our DFT code's by a mean 0.004 eV (0.6% of their mean size), and by at most 0.03."], "outcome": "On the lowest proposed path DFT couldn't converge this step's saddle, so the barrier is only an estimate, which may be too high or too low. The top is no stationary point: DFT relaxed it with its reacting coordinates held where PET-MAD's path was highest, and with springs on any other bond within the adsorbate that was about to part. ", "reaction_energy_eV": {"rev-vdW-DF2": 0.06, "r²SCAN+rVV10": 0.01, "optB88-vdW": 0.08, "RPBE": 0.03, "range": "0.07 eV, of values near zero (0.07 eV without RPBE)", "signs": "too near zero to tell"}, "in_rev-vdW-DF2": {"apart": {"Al(CH3CH(CH2)CH3)2*": "Al to 4 Al and 1 Ti", "Ti(N(CH3)2)2Cl2*": "Ti to 4 Al and 1 Ti; N to 1 Al (×2); Cl to 1 Al (×2)", "Al(CH3CH(CH2)CH3)2Cl*": "Al to 3 Al and 1 Ti; C to 1 Al; Cl to 1 Al", "Ti(N(CH3)2)2Cl*": "Ti to 4 Al and 1 Ti; N to 1 Al (×2)"}, "at_the_top": {"bonds_to_the_slab_Å": {"Al1–Al(s)": [2.86, 2.86, 2.89], "Ti28–Ti(s)": [2.72], "Ti28–Al(s)": [2.84, 2.9, 2.92, 3.02], "N33–Al(s)": [1.99], "N42–Al(s)": [1.99], "Cl47–Al(s)": [2.26], "Cl48–Al(s)": [2.44]}, "own_bonds_Å": {"Al1–C2": 2.02, "C2–C5": 1.53, "C5–C7": 1.53, "C5–C11": 1.53, "Al1–C15": 2.03, "C15–C18": 1.53, "C18–C20": 1.53, "C18–C24": 1.53, "Ti28–N33": 2.21, "C29–N33": 1.48, "N33–C34": 1.48, "Ti28–N42": 2.16, "C38–N42": 1.48, "N42–C43": 1.48, "Ti28–Cl48": 2.4}, "bader_charge_e": -1.76, "bader_charges_e": {"Al1": 1.59, "C2": -0.64, "C5": 0.08, "C7": 0.02, "C11": 0.02, "C15": -0.66, "C18": 0.07, "C20": 0.02, "C24": 0.02, "Ti28": 1.22, "C29": 0.3, "N33": -1.35, "C34": 0.29, "C38": 0.3, "N42": -1.36, "C43": 0.27, "Cl47": -0.83}, "work_function_eV": {"clean": 4.31, "with_it": 4.02}, "d_band_centre_of_the_bonded_atoms_when_clean_eV": 1.23, "moment_of_the_cell_μB": 0.48, "largest_move_of_a_slab_atom_Å": 0.2, "wavenumbers_cm-1": "21i 33 48 53 60 67 71 74 76 80 88 101 106 110 121 131 133 140 155 171 184 186 193 198 207 210 211 220 233 234 240 252 256 259 261 266 277 291 302 305 325 335 369 377 399 405 411 411 485 497 560 591 624 679 804 806 880 887 887 895 928 932 936 941 981 994 1010 1017 1032 1050 1066 1069 1079 1084 1119 1123 1132 1141 1149 1150 1183 1190 1190 1197 1259 1288 1291 1304 1341 1343 1358 1361 1374 1378 1384 1385 1406 1411 1412 1415 1425 1429 1432 1433 1434 1435 1436 1436 1444 1447 1448 1451 1452 1453 2709 2788 2865 2876 2880 2884 2891 2897 2913 2918 2918 2923 2923 2930 2931 2942 2953 2969 2974 2979 2980 2982 2983 2985 2987 2993 2999 3009 3015 3037", "structure_Å": "Al1 0.00 0.00 1.65; C2 1.51 -0.67 2.80; H3 2.05 -1.43 2.20; H4 1.03 -1.22 3.64; C5 2.52 0.33 3.39; H6 2.93 0.95 2.56; C7 1.87 1.28 4.39; H8 1.43 0.72 5.23; H9 1.06 1.87 3.92; H10 2.60 1.99 4.80; C11 3.72 -0.39 4.02; H12 4.45 0.32 4.44; H13 4.24 -1.03 3.29; H14 3.38 -1.05 4.84; C15 -1.67 0.46 2.70; H16 -1.22 0.87 3.62; H17 -2.20 1.30 2.23; C18 -2.69 -0.62 3.11; H19 -3.17 -1.03 2.18; C20 -3.82 -0.01 3.94; H21 -4.31 0.81 3.40; H22 -4.58 -0.76 4.19; H23 -3.42 0.40 4.88; C24 -2.05 -1.81 3.81; H25 -2.80 -2.55 4.11; H26 -1.31 -2.31 3.17; H27 -1.52 -1.48 4.72; Ti28 -1.98 7.15 1.46; C29 -4.85 7.27 2.92; H30 -5.82 6.77 3.07; H31 -4.41 7.48 3.92; H32 -5.02 8.24 2.42; N33 -3.95 6.41 2.12; C34 -3.88 5.11 2.81; H35 -3.27 4.38 2.26; H36 -3.44 5.22 3.82; H37 -4.89 4.67 2.94; C38 0.39 8.91 2.81; H39 -0.02 8.88 3.84; H40 0.03 9.82 2.32; H41 1.49 8.98 2.89; N42 0.03 7.69 2.06; C43 0.72 6.56 2.70; H44 0.35 6.41 3.73; H45 1.81 6.75 2.77; H46 0.57 5.62 2.15; Cl47 -0.61 3.52 2.30; Cl48 -2.60 9.31 2.32; Al(s) -0.55 0.46 -1.15; Al(s) -0.88 -2.12 -0.05; Al(s) 1.93 1.31 -0.01; Ti(s) -2.06 7.16 -1.27; Al(s) -4.48 6.31 0.20; Al(s) 0.39 7.97 0.12; Al(s) -1.87 9.68 0.02; Al(s) -2.33 4.62 -0.15; Al(s) -0.18 2.94 0.17"}}, "notes": ["Whatever has over nine atoms other than H is in a wider cell than the rest. Each energy is taken against its own cell's clean slab."], "doubts": ["Some of these results are doubtful; see the notes after them."], "notes_on_the_results": {"doubts": ["The top has a moment in r²SCAN+rVV10 that differs from rev-vdW-DF2's by over 2 μB, so that energy may include the slab's own magnetism."]}, "run_times": ["a search for a fragment's poses with the learned potential PET-MAD (139 atoms): 1,130 s on 16 vCPUs (AMD EPYC).", "a search for a step's saddles with the learned potential PET-MAD (160 atoms): 3,504 s on 16 vCPUs (AMD EPYC).", "rev-vdW-DF2 search for a saddle and its ends in our DFT code, with the learned potential PET-MAD choosing the steps, 2 runs (160 atoms): 833 to 37,062 s each on 16 vCPUs (AMD EPYC, Intel Xeon).", "rev-vdW-DF2 relaxation of a slab in our DFT code (112 atoms): 39 s on 16 vCPUs (AMD EPYC).", "rev-vdW-DF2 single point on a slab in our DFT code, with a search for lower electronic states, 3 runs (112 to 160 atoms): 21 to 470 s each on 16 vCPUs (AMD EPYC, Intel Xeon).", "r²SCAN+rVV10 single point on a slab in our DFT code, with a search for lower electronic states, 2 runs (112 to 160 atoms): 121 to 2,699 s each on 16 vCPUs (AMD EPYC, Intel Xeon).", "optB88-vdW single point on a slab in our DFT code, with a search for lower electronic states, 2 runs (112 to 160 atoms): 41 to 214 s each on 16 vCPUs (AMD EPYC).", "RPBE single point on a slab in our DFT code, with a search for lower electronic states, 2 runs (112 to 160 atoms): 27 to 179 s each on 16 vCPUs (AMD EPYC, Intel Xeon).", "searches for saddles and their ends with a learned potential, and not DFT (160 atoms): 30 s on one shared H100.", "rev-vdW-DF2 force constants of an adsorbate by finite differences in our DFT code, 8 runs (160 atoms): 1,751 to 5,425 s each on 16 vCPUs (AMD EPYC, Intel Xeon)."]}